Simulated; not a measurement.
{"formula": "KCr(SO4)2", "space_group": "P-3", "property": "dielectric response", "method": {"name": "r²SCAN+U (U = 1 eV on Cr) finite displacements for the vibrations and the Born charges, by forces and Berry phases, and HSE06 perturbation theory for the electronic permittivity, at 0 K, in its magnetic order", "program": "dft", "known_error": "In our tests of this method on magnetic insulators in which HSE06 gave a value, most of them with a U, the electronic permittivity was typically 5% from the measured one (12 crystals, whose mean errors reached 10%), and the static one typically 7% (15, many measured at room temperature, whose mean errors reached 21%)."}, "notes": ["Perturbation theory here doesn't take r²SCAN with spin, so the electronic permittivity is HSE06's, on the same structure.", "The indices and the reflectance, at normal incidence, hold well below the gap and above the vibrations, and the polarisability is by Clausius and Mossotti's relation. A single permittivity is a mean over directions, and the single index and the reflectance follow from the mean electronic permittivity. The principal indices are listed lowest first, and the birefringence is their spread.", "Tensors have x along a and y in the plane of a and b, and a Born tensor is that of the atom at its site's listed position, with a row for each direction of the field. An element's sites are numbered in the structure's order.", "The listed frequencies are harmonic, at Γ and transverse, with each degenerate set given once. Stability away from Γ wasn't calculated.", "The remaining notes are on the crystal's structure and ground state.", "In our tests on oxides, the gap in r²SCAN with a U missed measured ones by 0.5 eV on average, and was about as often too wide as too narrow.", "r²SCAN+U can choose the wrong magnetic order, or give one to a crystal that really has none."], "caution": "The crystal's structure or ground state is in some doubt; see the notes after the results.", "structure": {"cell": {"a": 4.769, "c": 8.029}, "sites": [["K", "1a", 0, 0, 0], ["Cr", "1b", 0, 0, 0.5], ["S", "2d", "1/3", "2/3", 0.2898], ["O", "2d", "1/3", "2/3", 0.1093], ["O", "6g", 0.0594, 0.3561, 0.352]], "relaxed_in": "r²SCAN+U (U = 1 eV on Cr)", "starting_structure": "a calculated one from the Open Quantum Materials Database"}, "values": {"static_permittivity": 6.5, "electronic_permittivity": 2.67, "ionic_permittivity": 3.84, "refractive_index": 1.63, "principal_refractive_indices": [1.599, 1.65, 1.65], "birefringence": 0.051, "reflectance_below_the_gap": 0.058, "electronic_polarisability_Å3_per_formula_unit": 13.5, "static_permittivity_tensor": [[6.49, 0, 0], [0, 6.49, 0], [0, 0, 6.53]], "electronic_permittivity_tensor": [[2.72, 0, 0], [0, 2.72, 0], [0, 0, 2.56]], "born_charges_e": [{"site": "K", "mean": 1.26, "tensor": [[1.17, 0.02, 0], [-0.02, 1.17, 0], [0, 0, 1.42]]}, {"site": "Cr", "mean": 3.46, "tensor": [[3.83, 0.52, 0], [-0.52, 3.83, 0], [0, 0, 2.72]]}, {"site": "S", "mean": 4.12, "tensor": [[4.35, -0.85, 0], [0.85, 4.35, 0], [0, 0, 3.65]]}, {"site": "O1", "mean": -1.41, "tensor": [[-1.06, 0.11, 0], [-0.11, -1.06, 0], [0, 0, -2.12]]}, {"site": "O2", "mean": -1.69, "tensor": [[-1.02, -0.09, 0.04], [-0.4, -2.84, 0.97], [0.09, 0.74, -1.2]]}], "infrared_active_frequencies_cm-1": [91, 98, 148, 251, 323, 445, 456, 566, 658, 1020, 1028, 1199], "permittivity_that_each_adds": [0.56, 1.02, 0.23, 0.03, 0.98, 0.08, 0.12, 0.05, 0.08, 0.03, 0.55, 0.12], "other_optical_frequencies_cm-1": [116, 200, 211, 334, 459, 577, 645, 1035, 1056, 1283], "highest_polar_longitudinal_frequency_cm-1": 1287}, "ground_state": {"method": "r²SCAN+U", "program": "dft", "energy_above_hull_meV_per_atom": 0, "magnetic_order": "ferromagnetic", "kind_of_order_is_decided_in_this_method": false}, "notes_on_the_results": {"notes": ["Of the 3.84 that the ions add to the mean permittivity, 1.02 comes from the vibration at 98 cm⁻¹ (kinetic energy 85% K and 11% O), 0.98 from that at 323 cm⁻¹ (61% Cr and 36% O) and 0.56 from that at 91 cm⁻¹ (69% K and 24% O). The polar vibrations' mean frequency, weighted by what each adds and taken over inverse squares, is 140 cm⁻¹.", "The lowest optical vibration's kinetic energy is 69% K and 24% O, and the highest one's 56% O and 44% S.", "The structure's symmetry forbids piezoelectricity.", "For comparison, the crystal was relaxed again and calculated wholly in PBEsol, with a U of 2.8 eV on Cr. Its volume there is 1.1% larger. Its gap on the k-mesh is then 2.92 eV. That gives a mean electronic permittivity of 2.98 and a static one of 7.60, with the lowest vibration at 79 cm⁻¹. That relaxation, and any run in PBEsol with phonons or Berry phases, count in this record's times, but not in its values.", "The remaining notes are on the crystal's structure and ground state.", "The magnetic order is undecided, since the lowest states are too close to rank with confidence."]}, "run_times": {"this_property": ["r²SCAN+U finite-difference Γ-point phonons with their ground state (12 atoms, 75 k-points, spin-polarised): 65 s on 16 vCPUs (AMD EPYC).", "r²SCAN+U single point with Berry-phase polarisation, 13 runs (12 atoms, 75 k-points, spin-polarised): 11 to 27 s each on 4 vCPUs (AMD EPYC), summing to 5.0 min.", "HSE06 single point (12 atoms, 18 k-points, spin-polarised): 11 s on 16 vCPUs (AMD EPYC).", "HSE06 DFPT permittivity and Born charges with their ground state (12 atoms, 18 k-points, further k-points of its own for the field's response, spin-polarised): 98 s on 16 vCPUs (AMD EPYC).", "PBEsol+U single point, 2 runs (12 atoms, spin-polarised): 8 s (75 k-points) and 15 s (288 k-points) on 4 vCPUs (AMD EPYC).", "PBEsol+U relaxation (12 atoms, 75 k-points, spin-polarised, 6 steps): 15 s on 4 vCPUs (AMD EPYC).", "PBEsol+U single point with band energies, 2 runs (12 atoms, 288 k-points, spin-polarised): 10 s (bands at 98 k-points) and 11 s (bands at 62 k-points) on 16 vCPUs (AMD EPYC).", "PBEsol+U DFPT Γ-point phonons, permittivity and Born charges with their ground state (12 atoms, 150 k-points, further k-points of its own for the field's response, spin-polarised): 42 s on 16 vCPUs (AMD EPYC).", "Together these used 86 vCPU-minutes."]}}